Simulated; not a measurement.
{"fragment": "CH3CC", "formula": "C3H3", "face": "CoSi(100)", "about": "Part of a network of reactions for the thermal atomic layer deposition of CoSi on itself. The slab was cut from the crystal at rev-vdW-DF2's lattice (a = 4.419 Å), and is 7.5 Å thick, with its lowest 50% of atoms held and Co and Si outermost. In rev-vdW-DF2 it had the lowest surface energy, by only 1 to 3%, of 29 endings of 6 low-index faces that aren't polar, each in its smallest cell, at chemical potentials midway between those of the film's equilibria with its two neighbouring solids. In rev-vdW-DF2's tests of this slab with Cl, CO and an adatom, a finer k-mesh than the energies' moved an energy of adsorption by up to 0.008 eV (0.5%), a wider cell (where the site was the same) by 0.005 eV (0.3%), and more held layers by 0.01 eV (0.7%), where the percentages are of those energies' mean size. The clean slab has no moment in rev-vdW-DF2, but r²SCAN+rVV10 has a magnetic state that is 20 meV an atom lower, which isn't used.", "method": "Plane-wave PAW DFT. rev-vdW-DF2 made the structures and vibrations, from starts that learned potentials proposed, and r²SCAN+rVV10, optB88-vdW and RPBE are single points on those structures. optB88-vdW is close kin to rev-vdW-DF2, so their agreement shows little, and RPBE has no dispersion, so it binds large fragments too weakly. A star marks what is adsorbed. Each fragment is alone in its cell on a clean face, where a film that grows is crowded and rough. Energies are electronic, with no zero-point energy unless they say so. The slab is Co48Si48, with its lowest 48 atoms held, in a cell of 1.17 nm² by 25 Å, with a dipole correction. Its k-mesh is 2×2 shifted for structures and 3×3 for energies, which are extrapolated from a Gaussian smearing of 0.2 eV. Each energy had a search for lower electronic states. rev-vdW-DF2's also tested for a magnet, and the other methods have spin only where it found one. Free molecules and solids were relaxed in rev-vdW-DF2 too, in cells and meshes of their own, and each method has one cutoff for them and the slab. Atoms count as bonded within 1.22 times the sum of their covalent radii plus 0.1 Å, and hollows of different stacking aren't told apart. Wavenumbers are with the slab held still, so by the reduced mass the stretch of a bond to one of its atoms is too low, by up to about half where that atom is much the lighter.", "search": "The learned potential PET-MAD relaxed 112 starts, which were made by docking it at random sites. It then tried 64 changes to the lowest. Another learned potential relaxed 144 more starts. DFT relaxed 5 of the proposed structures.", "known_errors": ["Against 9 binding energies of H, O and small molecules on Ru, Rh and Ir, derived from measurements, the mean absolute error was 0.33 eV (29% of the mean size) in rev-vdW-DF2, 0.49 (43%) in r²SCAN+rVV10, 0.33 (29%) in optB88-vdW and 0.29 (25%) in RPBE. In rev-vdW-DF2, all of them were too strong. RPBE's error is mostly that of NH₃ and two alkanes, which it binds too weakly or not at all. In rev-vdW-DF2, 7 differences between them of over 0.2 eV (0.61 on average) were 25% off, and 100% had the right sign. So rev-vdW-DF2 missed our pass mark (0.2 eV and 25%, with differences under 50% off and 85% right in sign). Trends between faces are barely tested. No measured case had a halogen, a precursor or a large ligand, or was on Mo or a compound.", "A random 75 early fragments were searched again, about three times as hard and from another seed. In rev-vdW-DF2 that found a state over 0.1 eV lower (3% of a mean formation energy) in 6 of them, by at most 0.8 eV. The larger ones among them had had about 50 to 65 starts on PET-MAD, where later ones have 112."], "formation_energy_eV": {"reaction": "3 CH4(g) → CH3CC* + 4.5 H2(g)", "rev-vdW-DF2": 3.52, "r²SCAN+rVV10": 3.84, "optB88-vdW": 3.48, "RPBE": 4.25, "range": "0.77 eV, 20% of their mean size (0.36 eV without RPBE)", "signs": "agree"}, "in_rev-vdW-DF2": {"bonded": "C to 1 Co and 1 Si; C to 1 Co", "bonds_to_the_slab_Å": {"C1–Si(s)": [1.83], "C1–Co(s)": [2.0], "C2–Co(s)": [1.97]}, "own_bonds_Å": {"C1–C2": 1.28, "C2–C3": 1.47, "C3–H4": 1.1, "C3–H5": 1.1, "C3–H6": 1.1}, "bader_charge_e": -0.92, "bader_charges_e": {"C1": -0.87, "C2": -0.23, "C3": 0.07, "H4": 0.03, "H5": 0.04, "H6": 0.03}, "work_function_eV": {"clean": 4.79, "with_it": 4.45}, "d_band_centre_of_the_bonded_atoms_when_clean_eV": -1.05, "largest_move_of_a_slab_atom_Å": 0.18, "wavenumbers_cm-1": "46 119 138 211 314 347 376 535 973 994 1010 1349 1408 1420 1813 2925 2980 3005", "poses_and_their_eV_above_it_on_the_structures_mesh": [["C to 1 Co and 1 Si; C to 1 Co", 0.0], ["C to 1 Co and 1 Si; C to 1 Co", 0.05], ["C to 2 Co and 2 Si; C to 2 Co", 0.21], ["C to 2 Co and 1 Si; C to 1 Co and 1 Si", 0.22]], "structure_Å": "C1 0.00 0.00 1.53; C2 -0.48 1.07 2.05; C3 -0.92 1.82 3.23; H4 -2.02 1.91 3.23; H5 -0.52 2.85 3.21; H6 -0.61 1.33 4.16; Si(s) 0.66 -0.94 0.10; Co(s) -0.43 1.34 0.10"}, "run_times": ["a search for a fragment's poses with the learned potential PET-MAD (102 atoms): 902 s on 16 vCPUs (Intel Xeon).", "relaxations with a learned potential, and not DFT (102 atoms): 21 s on one shared H100.", "rev-vdW-DF2 relaxation of a slab, 6 runs (96 to 102 atoms): 26 to 2,471 s each on 16 vCPUs (AMD EPYC, Intel Xeon).", "rev-vdW-DF2 single point on a slab, with a search for lower electronic states, 3 runs (96 to 102 atoms): 18 to 381 s each on 16 vCPUs (AMD EPYC).", "r²SCAN+rVV10 single point on a slab, with a search for lower electronic states, 2 runs (96 to 102 atoms): 173 to 224 s each on 16 vCPUs (AMD EPYC, Intel Xeon).", "optB88-vdW single point on a slab, with a search for lower electronic states, 2 runs (96 to 102 atoms): 42 to 49 s each on 16 vCPUs (AMD EPYC).", "RPBE single point on a slab, with a search for lower electronic states, 2 runs (96 to 102 atoms): 36 to 40 s each on 16 vCPUs (AMD EPYC).", "rev-vdW-DF2 force constants of an adsorbate by finite differences in the DFT code (102 atoms): 550 s on 16 vCPUs (AMD EPYC)."]}